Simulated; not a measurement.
{"material": "amorphous SiO₂/largely crystalline HfO₂ with an oxide layer of 75% Be and 25% Y", "family": "dipole layers between amorphous silica and largely crystalline hafnia", "design": {"dopant": "Be", "codopant": "Y", "share": 25}, "added_cations_1e14_per_cm2": {"Be": 5.44, "Y": 1.81}, "method": "Learned potentials made this structure. NEP89 quenched the two films, and PET-MAD relaxed them, and then, with every mass set to 25 u, melted the middle of the stack at 5000 K, held it at 3200 K for 4.5 ps, cooled it to 1400 K in 9 ps and then to 100 K, and relaxed it. r²SCAN at 500 eV (PAW, Γ point, dipole correction) then relaxed it for up to 12 steps, towards 0.12 eV/Å. Atoms tagged 0 stayed where the potentials put them, and those tagged 2 moved as one body. The undoped stacks' and crystalline oxides' values were calculated beforehand in the DFT code, with the same PAW files. A threshold shift is the vacuum step of a blank, which is the same stack with a layer of HfO₂, less this stack's.", "check_against_measurements": "This method missed its check: for six elements, differences between mean shifts were 0.32 V off, where 0.25 was allowed and predicting no change gives 0.44. That supports a large change's direction, and not its size. The other quantities are unchecked. No measured shift was compared for Be. Measured with Y alone, in other stacks: −0.14 V for 0.1 nm of its oxide, and −0.22 V for 0.7 nm (Zheng et al., IEEE Transactions on Electron Devices, 2022).", "limits": "There is no silicon channel, gate metal or fixed charge, and the layer was put at the interface by hand. The potentials have no explicit long-range electrostatics. PET-MAD's energies favour large dipoles more than r²SCAN's do, so it probably exaggerates differences between layers. The slab's free faces can set its gap. The melt's height is fixed by an assumed volume for each oxide, which the added thickness mostly repeats.", "note": "This is one small glass. Its step scatters from glass to glass by 0.6 to 1.2 V, depending on the layer, so only the mean of many is a prediction. A state's shares are as the DFT code divides it among the atoms, and another division would give other shares.", "zero_of_the_shifts": "The blank only adds HfO₂ to HfO₂, which should shift nothing, yet its vacuum step lies 0.26 ± 0.05 V from that of the stack with no layer, for an unknown cause. So the zero of these shifts is unsure by about that much, and those from the blank were mostly more negative than the measured ones. This layer's mean shift is negative from the blank and positive from the stack with no layer, so the calculation doesn't show which way it moves a threshold.", "threshold_shift_of_all_cells_V": {"mean": -0.084, "standard_error": 0.073, "cells": 128, "mean_from_the_stack_with_no_layer": 0.18}, "r2SCAN": {"vacuum_step_hafnia_less_silica_eV": -1.723, "slab_gap_eV": 4.063, "highest_filled_state_shares": {"O": 0.94, "Si": 0.03, "Hf": 0.0, "Y": 0.02, "Be": 0.01}, "lowest_empty_state_shares": {"O": 0.39, "Si": 0.0, "Hf": 0.61, "Y": 0.0, "Be": 0.0}, "threshold_shift_V": 0.707, "largest_force_left_eV_per_angstrom": 0.116, "dopants": {"Be": {"effective_coordination_number": 3.23, "oxygen_bond_angstrom": 1.573, "share_of_its_oxygens_on_Si": 0.59, "share_of_its_oxygens_on_Hf": 0.59}, "Y": {"effective_coordination_number": 6.15, "oxygen_bond_angstrom": 2.314, "share_of_its_oxygens_on_Si": 0.64, "share_of_its_oxygens_on_Hf": 0.36}}, "Si_O_Si_bridges": 40, "oxygens_on_one_Si": 16, "O_O_bonds": 0}, "structure_from_the_learned_potentials": {"cell_angstrom": [10.5, 10.5, 28.0], "elements": "O Si O O O Si Si Si Si O O Si O O O O Si O O O O O O Si O Si O O O O O Si O O O O Si O O Si O O Si O Si Si O O O Si Si Si Si O Si Si O Si O O O Si Si O O O O O O O O O O Hf O O O Hf Hf Hf O O O Hf O O O O Hf Hf Hf Hf O Hf Hf O O O O O Hf Hf O O O Hf Hf Hf O O O O O O O Hf O O O O O O O Hf O O Hf Hf Hf O O Hf O O O O Hf O O O O O O Hf O O Y O O Be O O Be Be O Be O Y O Be Be", "tags": "10011101111111000001100011010111011110101011100001010001110100000111000122221112212121111111212211222121222122221112111221121212211122112211221211111111111111111", "positions_angstrom": [[0.711, 9.293, 17.048], [4.524, 10.298, 5.819], [1.972, 4.996, 6.365], [3.19, 10.316, 9.835], [5.713, 7.314, 11.71], [3.703, 3.337, 11.591], [3.104, 3.962, 6.935], [0.823, 4.563, 11.952], [4.896, 7.506, 10.347], [0.781, 8.183, 10.43], [1.24, 6.111, 11.911], [1.89, 7.492, 11.39], [1.154, 0.42, 11.316], [0.009, 4.193, 10.599], [4.598, 0.019, 7.457], [3.506, 0.895, 5.156], [0.924, 6.164, 6.83], [7.426, 4.479, 6.212], [9.435, 8.549, 8.529], [9.05, 5.796, 14.848], [7.085, 10.016, 11.775], [1.912, 10.171, 6.76], [0.801, 6.593, 8.399], [9.848, 1.529, 6.163], [2.148, 8.361, 12.716], [9.802, 7.066, 15.674], [3.828, 8.836, 5.595], [7.102, 2.013, 11.662], [4.62, 3.964, 6.268], [2.108, 4.292, 19.124], [5.2, 6.392, 9.237], [10.308, 7.461, 9.351], [3.237, 8.404, 8.113], [4.548, 2.805, 12.841], [5.096, 1.488, 15.217], [3.313, 7.34, 10.682], [2.732, 0.651, 11.112], [7.57, 10.186, 7.412], [0.917, 1.438, 13.773], [2.565, 8.672, 6.639], [9.318, 1.001, 12.158], [9.697, 3.078, 6.57], [0.231, 0.475, 12.644], [10.398, 4.193, 13.235], [9.157, 4.225, 14.253], [2.15, 1.126, 6.038], [9.974, 0.565, 7.476], [9.91, 5.659, 6.446], [6.497, 2.114, 6.799], [4.767, 4.851, 9.161], [7.138, 0.727, 6.228], [8.017, 0.681, 11.22], [8.919, 4.444, 6.918], [8.658, 4.427, 8.536], [4.135, 9.626, 8.742], [9.058, 4.85, 10.053], [5.284, 8.92, 9.631], [5.522, 7.627, 13.287], [6.092, 4.233, 8.414], [3.383, 0.338, 12.604], [2.488, 2.455, 6.934], [8.942, 10.105, 8.294], [6.124, 3.7, 6.871], [1.508, 7.546, 6.156], [8.492, 1.073, 5.384], [7.905, 4.459, 11.039], [8.588, 0.362, 9.715], [9.279, 6.465, 10.072], [3.309, 4.565, 8.4], [6.03, 0.002, 5.283], [0.724, 1.404, 5.306], [4.515, 4.384, 10.697], [3.625, 2.852, 21.026], [5.376, 3.968, 21.308], [0.129, 5.378, 20.826], [5.369, 5.339, 22.777], [5.484, 6.754, 18.979], [7.312, 0.068, 18.804], [6.912, 5.352, 18.533], [7.128, 1.385, 22.417], [7.126, 0.128, 20.835], [9.901, 0.956, 16.883], [1.874, 0.089, 22.789], [0.6, 0.127, 15.481], [7.123, 8.102, 21.018], [8.764, 1.481, 19.001], [1.831, 9.415, 19.305], [7.171, 6.227, 16.795], [3.772, 5.91, 18.761], [3.51, 10.45, 18.711], [0.34, 5.432, 18.652], [2.156, 2.774, 17.637], [3.614, 5.379, 20.826], [9.058, 2.799, 17.442], [8.879, 3.967, 21.311], [8.872, 5.342, 22.778], [7.182, 3.518, 17.473], [5.423, 9.833, 19.214], [8.881, 0.089, 22.787], [5.376, 0.09, 22.791], [5.373, 9.22, 21.318], [5.397, 2.746, 16.883], [3.622, 0.128, 20.834], [1.899, 6.837, 18.518], [0.128, 2.852, 21.028], [3.619, 6.63, 22.411], [1.876, 3.969, 21.314], [0.087, 10.45, 18.665], [0.127, 0.13, 20.83], [0.122, 8.104, 21.021], [5.379, 2.532, 22.837], [1.868, 7.782, 22.841], [8.914, 4.548, 19.051], [1.59, 1.324, 18.816], [3.518, 6.201, 16.68], [3.627, 1.383, 22.417], [10.111, 6.541, 17.173], [3.256, 3.639, 16.073], [9.173, 3.156, 15.423], [1.878, 2.532, 22.844], [5.374, 7.78, 22.839], [0.794, 7.315, 15.012], [4.708, 8.987, 13.531], [7.121, 6.632, 22.407], [1.986, 1.383, 16.118], [7.118, 5.378, 20.822], [2.216, 7.926, 16.69], [8.874, 9.22, 21.314], [0.128, 1.381, 22.418], [2.26, 3.81, 12.29], [5.122, 4.24, 18.743], [6.779, 5.727, 14.935], [7.13, 2.853, 21.024], [8.869, 7.782, 22.838], [3.61, 9.121, 17.269], [0.351, 3.771, 17.441], [1.872, 9.22, 21.314], [3.621, 8.103, 21.027], [4.018, 1.825, 18.042], [5.464, 4.426, 15.709], [1.872, 5.34, 22.788], [8.877, 2.533, 22.844], [8.84, 9.321, 19.116], [0.122, 6.634, 22.411], [7.64, 4.18, 13.591], [6.629, 0.975, 17.138], [2.984, 2.217, 14.331], [7.009, 10.227, 14.711], [2.262, 9.35, 14.883], [7.441, 3.496, 12.056], [7.006, 7.654, 14.009], [8.935, 8.402, 15.532], [3.185, 9.359, 13.478], [4.024, 5.01, 15.855], [0.044, 9.641, 13.597], [1.174, 8.49, 13.957], [3.198, 2.128, 10.648], [5.742, 0.6, 13.022], [4.991, 6.308, 14.079], [6.253, 0.512, 15.718], [7.729, 8.872, 14.716]]}, "structure_after_r2SCAN": {"cell_angstrom": [10.5, 10.5, 28.0], "elements": "O Si O O O Si Si Si Si O O Si O O O O Si O O O O O O Si O Si O O O O O Si O O O O Si O O Si O O Si O Si Si O O O Si Si Si Si O Si Si O Si O O O Si Si O O O O O O O O O O Hf O O O Hf Hf Hf O O O Hf O O O O Hf Hf Hf Hf O Hf Hf O O O O O Hf Hf O O O Hf Hf Hf O O O O O O O Hf O O O O O O O Hf O O Hf Hf Hf O O Hf O O O O Hf O O O O O O Hf O O Y O O Be O O Be Be O Be O Y O Be Be", "tags": "10011101111111000001100011010111011110101011100001010001110100000111000122221112212121111111212211222121222122221112111221121212211122112211221211111111111111111", "positions_angstrom": [[0.783, 9.389, 17.0], [4.524, 10.298, 5.819], [1.972, 4.996, 6.365], [3.181, 10.314, 9.822], [5.778, 7.321, 11.641], [3.735, 3.359, 11.547], [3.104, 3.962, 6.935], [0.86, 4.593, 11.905], [4.925, 7.52, 10.302], [0.801, 8.206, 10.409], [1.298, 6.131, 11.873], [1.919, 7.527, 11.363], [1.161, 0.504, 11.275], [0.039, 4.212, 10.562], [4.598, 0.019, 7.457], [3.506, 0.895, 5.156], [0.924, 6.164, 6.83], [7.426, 4.479, 6.212], [9.435, 8.549, 8.529], [9.089, 5.875, 14.794], [7.113, 10.05, 11.777], [1.912, 10.171, 6.76], [0.801, 6.593, 8.399], [9.848, 1.529, 6.163], [2.154, 8.416, 12.677], [9.821, 7.154, 15.634], [3.828, 8.836, 5.595], [7.115, 2.045, 11.638], [4.62, 3.964, 6.268], [2.179, 4.429, 19.064], [5.188, 6.416, 9.172], [10.319, 7.475, 9.347], [3.237, 8.404, 8.113], [4.586, 2.828, 12.792], [5.121, 1.571, 15.184], [3.351, 7.37, 10.675], [2.745, 0.696, 11.072], [7.57, 10.186, 7.412], [0.948, 1.524, 13.731], [2.565, 8.672, 6.639], [9.33, 1.07, 12.141], [9.697, 3.078, 6.57], [0.252, 0.558, 12.611], [10.439, 4.263, 13.197], [9.2, 4.303, 14.212], [2.15, 1.126, 6.038], [9.974, 0.565, 7.476], [9.91, 5.659, 6.446], [6.497, 2.114, 6.799], [4.771, 4.87, 9.136], [7.138, 0.727, 6.228], [8.036, 0.715, 11.207], [8.919, 4.444, 6.918], [8.658, 4.427, 8.536], [4.135, 9.626, 8.742], [9.079, 4.864, 10.041], [5.306, 8.942, 9.608], [5.553, 7.667, 13.206], [6.092, 4.233, 8.414], [3.391, 0.387, 12.563], [2.488, 2.455, 6.934], [8.942, 10.105, 8.294], [6.124, 3.7, 6.871], [1.508, 7.546, 6.156], [8.492, 1.073, 5.384], [7.929, 4.479, 11.031], [8.603, 0.365, 9.712], [9.299, 6.477, 10.078], [3.309, 4.565, 8.4], [6.03, 0.002, 5.283], [0.724, 1.404, 5.306], [4.542, 4.431, 10.682], [3.696, 3.018, 20.969], [5.446, 4.135, 21.25], [0.199, 5.545, 20.768], [5.439, 5.506, 22.719], [5.545, 6.885, 18.923], [7.39, 0.198, 18.743], [6.974, 5.493, 18.46], [7.199, 1.552, 22.359], [7.197, 0.295, 20.778], [9.947, 1.045, 16.853], [1.945, 0.256, 22.731], [0.641, 0.219, 15.444], [7.194, 8.269, 20.96], [8.804, 1.622, 18.972], [1.918, 9.539, 19.244], [7.185, 6.331, 16.707], [3.836, 6.035, 18.692], [3.586, 10.582, 18.647], [0.396, 5.548, 18.587], [2.213, 2.894, 17.589], [3.684, 5.546, 20.768], [9.104, 2.909, 17.404], [8.95, 4.134, 21.253], [8.943, 5.508, 22.72], [7.237, 3.646, 17.428], [5.492, 9.977, 19.161], [8.952, 0.256, 22.73], [5.447, 0.256, 22.733], [5.444, 9.386, 21.26], [5.46, 2.861, 16.828], [3.693, 0.294, 20.776], [1.948, 6.948, 18.406], [0.199, 3.019, 20.97], [3.69, 6.797, 22.354], [1.947, 4.136, 21.256], [0.171, 10.554, 18.608], [0.198, 0.296, 20.772], [0.192, 8.27, 20.963], [5.45, 2.699, 22.779], [1.939, 7.949, 22.783], [8.97, 4.674, 19.011], [1.65, 1.444, 18.763], [3.611, 6.327, 16.597], [3.698, 1.549, 22.359], [10.079, 6.626, 17.14], [3.289, 3.759, 16.014], [9.238, 3.245, 15.391], [1.949, 2.698, 22.787], [5.444, 7.946, 22.781], [0.816, 7.409, 14.984], [4.726, 9.019, 13.439], [7.191, 6.799, 22.349], [2.019, 1.489, 16.08], [7.189, 5.545, 20.764], [2.31, 8.046, 16.6], [8.944, 9.387, 21.256], [0.198, 1.548, 22.36], [2.284, 3.816, 12.235], [5.174, 4.388, 18.652], [6.818, 5.801, 14.857], [7.2, 3.02, 20.966], [8.94, 7.949, 22.78], [3.676, 9.266, 17.193], [0.4, 3.872, 17.409], [1.942, 9.387, 21.257], [3.692, 8.27, 20.969], [4.078, 1.959, 17.997], [5.513, 4.502, 15.628], [1.943, 5.507, 22.73], [8.948, 2.699, 22.786], [8.911, 9.462, 19.073], [0.192, 6.801, 22.353], [7.682, 4.221, 13.562], [6.716, 1.121, 17.072], [3.018, 2.3, 14.296], [7.012, 10.287, 14.69], [2.305, 9.438, 14.819], [7.455, 3.52, 12.04], [7.026, 7.724, 13.947], [8.95, 8.482, 15.487], [3.209, 9.417, 13.399], [4.084, 5.114, 15.779], [0.07, 9.724, 13.565], [1.193, 8.58, 13.921], [3.251, 2.154, 10.589], [5.755, 0.642, 12.995], [5.016, 6.345, 13.986], [6.288, 0.617, 15.681], [7.736, 8.937, 14.67]]}, "run_times": ["melt and quench of 2 cells with the learned potential PET-MAD, 64 runs (161 atoms): 2,073 to 7,025 s each on 4 vCPUs (AMD EPYC, Intel Xeon).", "r²SCAN relaxation, 128 runs (161 atoms): 112 to 794 s each on 16 vCPUs (AMD EPYC, Intel Xeon).", "HSE06 single point, 4 runs (161 atoms): 350 to 705 s each on 16 vCPUs (AMD EPYC, Intel Xeon)."]}